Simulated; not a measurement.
{"fragment": "C2", "formula": "C2", "covered_by": "O*, 8 in the cell, or 7.9 a nm²", "face": "Ru(0001)", "about": "Part of a network of reactions for the thermal atomic layer deposition of Ru on itself. The slab was cut from the crystal at rev-vdW-DF2's lattice (a = 2.711, c = 4.276 Å), and is 6.4 Å thick, with its lowest 50% of atoms held. In rev-vdW-DF2's tests of this slab with Cl, CO and an adatom, a finer k-mesh than the energies' moved an energy of adsorption by up to 0.01 eV (0.5%), a wider cell (where the site was the same) by 0.01 eV (0.6%), and more held layers by 0.07 eV (3.3%), where the percentages are of those energies' mean size.", "method": "Plane-wave PAW DFT in our DFT code. rev-vdW-DF2 made the structures and vibrations, from starts that learned potentials proposed, and r²SCAN+rVV10, optB88-vdW and RPBE are single points on those structures. optB88-vdW is close kin to rev-vdW-DF2, so their agreement shows little. RPBE has no dispersion, so it binds large fragments too weakly, to the slab and to each other. A star marks what is adsorbed. Energies are electronic, with no zero-point energy unless they say so. PET-MAD ran with D3 dispersion. The slab is Ru64, with its lowest 32 atoms held, in a cell of 1.02 nm² by 20 Å, with a dipole correction. Its k-mesh is 2×2 shifted for structures and 3×3 shifted for energies, which are extrapolated from a Gaussian smearing of 0.2 eV. Each energy had a search for lower electronic states. rev-vdW-DF2's also tested for a magnet, and the other methods have spin only where it found one. In a bond or a structure the slab's atoms are marked (s) and the layer's (l), and z is from the slab's highest atom under the layer alone. Atoms count as bonded within 1.22 times the sum of their covalent radii plus 0.1 Å, and hollows of different stacking aren't told apart. Wavenumbers are with the slab held still, so by the reduced mass the stretch of a bond to one of its atoms is too low, by up to about half where that atom is much the lighter. The layer is held still too, so the stretch of a heavy atom's bond to one of its light atoms can be several times too low. The layer's copies are spectators, and whatever the equation names is added to them. Every structure has that same count, which stay whole on the slab but are arranged anew, and its energy is taken against the layer alone, as its own search arranged it, which needn't be the lowest way. What is added can squeeze the spectators into the rest of a small cell, which can cost more than on a wide face at this coverage. Only a metal atom that is added, bare or in a complex, may bond to spectators, and not if one of its ligands is their like. Any other bond to one counts as another species, and so as another step. Whether such a layer would form, or last at a process's temperature, isn't tested here.", "the_layer_alone_in_rev-vdW-DF2": {"copies_by_their_bonds": {"O to 3 Ru": 8}}, "known_errors": ["Against 9 binding energies of H, O and small molecules on Ru, Rh and Ir, derived from measurements, the mean absolute error was 0.33 eV (29% of the mean size) in rev-vdW-DF2, 0.49 (43%) in r²SCAN+rVV10, 0.33 (29%) in optB88-vdW and 0.29 (25%) in RPBE. In rev-vdW-DF2, all of them were too strong. RPBE's error is mostly that of NH₃ and two alkanes, which it binds too weakly or not at all. In rev-vdW-DF2, 7 differences between them of over 0.2 eV (0.61 on average) were 25% off, and 100% had the right sign. So rev-vdW-DF2 missed our pass mark (0.2 eV and 25%, with differences under 50% off and 85% right in sign). Trends between faces are barely tested. No measured case had a halogen, a precursor or a large ligand, or was on Mo or a compound.", "No measured case had B, Si, P, a bare cluster or a C–C scission, and the error in an energy of formation grows with each atom.", "That check is of clean faces. Among spectators only two values were checked, water's binding among O on Ru and CO's barrier to burning among O on Rh (with 0.44 of a layer, against the measured 0.5), and the mean absolute error was 0.18 eV (20% of the mean size) in rev-vdW-DF2, 0.33 (37%) in r²SCAN+rVV10, 0.18 (21%) in optB88-vdW and 0.27 (30%) in RPBE. These are too few for a pass.", "A lower arrangement may exist. A fragment that is no step's reactant has seldom had such a start.", "Of 161 random states and tops on covered faces, a search twice as long from another seed found one lower by over 0.1 eV for 29 (18%), by 1.12 eV at most, and only a higher one for 25. It found one for 1 of the 2 that had none.", "In 14 random cases with no spin in the narrower cells, VASP's r²SCAN+rVV10 gave the saddles' heights over their two ends within 0.008 eV of this program's on average (1.0% of their mean size), and 0.04 eV at worst."], "search": "The learned potential PET-MAD relaxed 56 starts, and then 32 changes to the lowest. Some were set aside, as a spectator rose out of contact with the slab (3 starts). Another learned potential relaxed the lowest again. DFT relaxed 4 of the proposed structures.", "reaction": "2 CH4(g) → C2* + 4 H2(g)", "its_energy_eV": {"covered": {"rev-vdW-DF2": 4.21, "r²SCAN+rVV10": 4.52, "optB88-vdW": 4.31, "RPBE": 4.84, "range": "0.63 eV, 14% of their mean size (0.31 eV without RPBE)", "signs": "agree"}, "clean": {"rev-vdW-DF2": 2.94, "r²SCAN+rVV10": 3.14, "optB88-vdW": 3.04, "RPBE": 3.6}}, "rise_from_the_clean_face_eV": {"rev-vdW-DF2": 1.27, "r²SCAN+rVV10": 1.38, "optB88-vdW": 1.27, "RPBE": 1.25, "range": "0.13 eV, 10% of their mean size (0.11 eV without RPBE)", "signs": "agree"}, "in_rev-vdW-DF2": {"bonded": "C to 3 Ru (×2)", "bonded_on_the_clean_face": "C to 3 Ru (×2)", "bonds_to_the_slab_Å": {"C1–Ru(s)": [2.06, 2.11, 2.19], "C2–Ru(s)": [2.03, 2.16, 2.18]}, "own_bonds_Å": {"C1–C2": 1.34}, "bader_charge_e": -0.79, "bader_charges_e": {"C1": -0.41, "C2": -0.38}, "work_function_eV": {"the_layer_alone": 6.06, "with_it": 6.21}, "wavenumbers_cm-1": "327 332 405 447 472 1395", "to_the_nearest_spectators_Å": ["C1–O(l) 2.86", "C2–O(l) 3.20", "C2–O(l) 4.12"], "structure_Å": "C1 0.00 0.00 1.37; C2 1.13 0.73 1.40; Ru(s) 1.23 -0.80 -0.14; Ru(s) -0.12 1.59 -0.14; Ru(s) -1.43 -0.80 0.13; Ru(s) 2.48 1.54 0.12; O(l) -2.86 0.11 1.20; O(l) 3.90 2.32 1.26; O(l) 3.90 -2.31 1.26"}, "run_times": ["a search for a fragment's layers with the learned potential PET-MAD (82 atoms): 707 s on 16 vCPUs (AMD EPYC).", "anneals by molecular dynamics, and relaxations with a learned potential, and not DFT (72 atoms): 100 s on one shared H100.", "relaxations with a learned potential, and not DFT, 2 runs (72 to 74 atoms): 1 to 2 s each on one shared H100.", "rev-vdW-DF2 relaxation of a slab in our DFT code, 9 runs (72 to 74 atoms): 32 to 88 s each on 16 vCPUs (AMD EPYC, Intel Xeon).", "rev-vdW-DF2 single point on a slab in our DFT code, with a search for lower electronic states, 4 runs (72 to 74 atoms): 19 to 388 s each on 16 vCPUs (AMD EPYC, Intel Xeon).", "a search for a fragment's poses with the learned potential PET-MAD (66 atoms): 89 s on 16 vCPUs (AMD EPYC).", "a search for a fragment's poses among spectators with the learned potential PET-MAD (74 atoms): 126 s on 16 vCPUs (AMD EPYC).", "r²SCAN+rVV10 single point on a slab in our DFT code, with a search for lower electronic states, 2 runs (72 to 74 atoms): 95 to 122 s each on 16 vCPUs (AMD EPYC).", "optB88-vdW single point on a slab in our DFT code, with a search for lower electronic states, 2 runs (72 to 74 atoms): 31 to 48 s each on 16 vCPUs (AMD EPYC).", "RPBE single point on a slab in our DFT code, with a search for lower electronic states, 2 runs (72 to 74 atoms): 32 to 52 s each on 16 vCPUs (AMD EPYC, Intel Xeon).", "rev-vdW-DF2 force constants of an adsorbate by finite differences in our DFT code (74 atoms): 193 s on 16 vCPUs (AMD EPYC)."]}